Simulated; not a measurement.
{"formula": "CaV2O5", "space_group": "Pmmn", "property": "Raman spectrum", "method": {"name": "harmonic modes at Γ, from force constants by displacements in r²SCAN+U, and Raman tensors by perturbation theory in PBEsol, with Placzek's formula for a powder's areas at 532 nm and 300 K, off resonance", "program": "The DFT code, with our own scripts for the modes, their symmetries and their areas", "known_error": "In our tests on 11 magnets with a gap, ten of them with a U, half of 62 measured Raman lines were met within 1.2%, and nine in ten within 3.8%."}, "notes": ["Those differ slightly, which adds to the error of any difference between the runs, and can by itself fail a check.", "Strongest means of largest area. Widths aren't calculated, and a narrow line may stand taller.", "At third order the DFT code takes a magnet only in a GGA without a U, whose gap is usually far too narrow, and the response may then be several times too large. So the lines' areas, the permittivity and any longitudinal frequency are unsettled, and nothing that rests on them counts as a value.", "Scattering by magnons is left out.", "The remaining notes are on the crystal's structure and ground state.", "r²SCAN+U can choose the wrong magnetic order, or give one to a crystal that really has none.", "A U can give moments to a compound with one d electron that really has none, as it does the metal SrVO₃, and VO₂, whose ions really pair."], "caution": "Some of these results are doubtful; see the notes after them.", "values": {"lines_allowed_by_symmetry": 24, "strongest_line_cm-1": null, "strongest_line_percent_of_area": null, "strongest_line_efficiency_1e-9_per_cm_per_sr": null, "total_efficiency_1e-9_per_cm_per_sr": null, "lines": [{"frequency_cm-1": 92, "symmetry": "Ag", "area_percent_of_strongest": null, "kinetic_energy_and_motion": "V 38%, O 32%, Ca 30%"}, {"frequency_cm-1": 138, "symmetry": "B3g", "area_percent_of_strongest": null, "kinetic_energy_and_motion": "O 42%, Ca 37%, V 21%"}, {"frequency_cm-1": 139, "symmetry": "B2g", "area_percent_of_strongest": null, "kinetic_energy_and_motion": "Ca 49%, O 36%, V 16%"}, {"frequency_cm-1": 180, "symmetry": "B1g", "area_percent_of_strongest": null, "kinetic_energy_and_motion": "O 77%, V 23%"}, {"frequency_cm-1": 209, "symmetry": "B3g", "area_percent_of_strongest": null, "kinetic_energy_and_motion": "Ca 41%, V 37%, O 21%"}, {"frequency_cm-1": 217, "symmetry": "B2g", "area_percent_of_strongest": null, "kinetic_energy_and_motion": "O 52%, Ca 38%"}, {"frequency_cm-1": 239, "symmetry": "Ag", "area_percent_of_strongest": null, "kinetic_energy_and_motion": "Ca 65%, O 25%"}, {"frequency_cm-1": 255, "symmetry": "B3g", "area_percent_of_strongest": null, "kinetic_energy_and_motion": "O 59%, V 25%, Ca 16%"}, {"frequency_cm-1": 295, "symmetry": "Ag", "area_percent_of_strongest": null, "kinetic_energy_and_motion": "O 80%, V 19%"}, {"frequency_cm-1": 298, "symmetry": "B2g", "area_percent_of_strongest": null, "kinetic_energy_and_motion": "O 46%, V 46%"}, {"frequency_cm-1": 325, "symmetry": "B1g", "area_percent_of_strongest": null, "kinetic_energy_and_motion": "V 68%, O 32%"}, {"frequency_cm-1": 340, "symmetry": "B3g", "area_percent_of_strongest": null, "kinetic_energy_and_motion": "O 59%, V 38%"}, {"frequency_cm-1": 340, "symmetry": "Ag", "area_percent_of_strongest": null, "kinetic_energy_and_motion": "O 86%"}, {"frequency_cm-1": 381, "symmetry": "B3g", "area_percent_of_strongest": null, "kinetic_energy_and_motion": "O 63%, V 37%"}, {"frequency_cm-1": 389, "symmetry": "B2g", "area_percent_of_strongest": null, "kinetic_energy_and_motion": "O 75%, V 20%"}, {"frequency_cm-1": 427, "symmetry": "Ag", "area_percent_of_strongest": null, "kinetic_energy_and_motion": "V 61%, O 39%"}, {"frequency_cm-1": 479, "symmetry": "Ag", "area_percent_of_strongest": null, "kinetic_energy_and_motion": "O 64%, V 36%; stretches V–O"}, {"frequency_cm-1": 538, "symmetry": "B3g", "area_percent_of_strongest": null, "kinetic_energy_and_motion": "O 99%; stretches V–O"}, {"frequency_cm-1": 544, "symmetry": "Ag", "area_percent_of_strongest": null, "kinetic_energy_and_motion": "O 98%; stretches V–O"}, {"frequency_cm-1": 632, "symmetry": "B1g", "area_percent_of_strongest": null, "kinetic_energy_and_motion": "O 91%; stretches V–O"}, {"frequency_cm-1": 634, "symmetry": "B2g", "area_percent_of_strongest": null, "kinetic_energy_and_motion": "O 92%; stretches V–O"}, {"frequency_cm-1": 743, "symmetry": "B3g", "area_percent_of_strongest": null, "kinetic_energy_and_motion": "O 82%, V 16%; stretches V–O"}, {"frequency_cm-1": 925, "symmetry": "B3g", "area_percent_of_strongest": null, "kinetic_energy_and_motion": "O 75%, V 25%; stretches V–O"}, {"frequency_cm-1": 943, "symmetry": "Ag", "area_percent_of_strongest": null, "kinetic_energy_and_motion": "O 74%, V 25%; stretches V–O"}], "optical_modes_by_where_symmetry_allows_them": {"Raman": "8Ag + 3B1g + 5B2g + 8B3g", "infrared": "7B1u + 7B2u + 4B3u", "neither Raman nor infrared": "3Au"}, "mean_electronic_permittivity_in_PBEsol": null}, "structure": {"origin_choice": 2, "cell": {"a": 3.57, "b": 11.334, "c": 4.943}, "sites": [["Ca", "2a", 0.25, 0.25, 0.1525], ["V", "4e", 0.25, 0.5966, 0.3878], ["O", "2b", 0.25, 0.75, 0.5463], ["O", "4e", 0.25, 0.0745, 0.4644], ["O", "4e", 0.25, 0.6242, 0.0601]], "relaxed_in": "r²SCAN+U (U = 1 eV on V)", "starting_structure": "a calculated one from the Materials Project"}, "ground_state": {"method": "r²SCAN+U", "program": "dft", "energy_above_hull_meV_per_atom": 0, "magnetic_order": "antiferromagnetic"}, "notes_on_the_results": {"notes": ["By the unsettled areas, the line of largest area, at 943 cm⁻¹ and of symmetry Ag, has an efficiency of 25645 × 10⁻⁹ per cm and steradian, and 26% of the area of all the lines. Together, they have 97479 in the same unit.", "The line at 479 cm⁻¹ is 100% as strong as the strongest, so a small error could make them change places.", "With a least direct gap of only 0.50 eV in PBEsol, the Raman strengths are rough, and in our test a gap of 1.2 eV gave ZnO the wrong strongest line. They grow fast as a gap narrows, so any error in the gap shows in them, and a laser of 2.33 eV that is near the real gap, or above it, gives other strengths, by resonance.", "A separate calculation of its harmonic spectrum, by frozen waves, found no imaginary mode at its own wavevectors."]}, "run_times": {"this_property": ["r²SCAN+U finite-difference Γ-point phonons with their ground state (16 atoms, 72 k-points, spin-polarised): 13 min on 16 vCPUs (AMD EPYC).", "PBEsol single point (16 atoms, 48 k-points, spin-polarised): 18 s on 4 vCPUs (Intel Xeon).", "PBEsol DFPT Raman tensors and χ⁽²⁾ with their ground state (16 atoms, 70 k-points, 320-point k-mesh for the field's response in a reduced basis, spin-polarised): 39 min on 16 vCPUs (AMD EPYC).", "PBEsol single point (16 atoms, 48 k-points, spin-polarised): 24 s on 4 vCPUs (Intel Xeon).", "PBEsol single point (16 atoms, 216 k-points, spin-polarised): 16 s on 16 vCPUs (AMD EPYC).", "PBEsol single point with band energies, 3 runs (16 atoms, 216 k-points, spin-polarised): from 18 s (bands at 34 k-points) to 20 s (bands at 69 k-points) on 16 vCPUs (AMD EPYC), summing to 58 s.", "Together these used 14 vCPU-hours."]}}